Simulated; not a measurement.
{"formula": "BaSc2O(BO3)2", "space_group": "R32", "property": "band gap", "method": {"name": "HSE06, without phonons or spin–orbit coupling, but for the values that name the coupling", "program": "dft", "known_error": "In our tests on crystals other than halides to which it gave 4 to 6 eV, HSE06 missed 14 measured band gaps by 0.4 eV on average, nearly always too narrow, and 28 edges of absorption by as much, either way."}, "values": {"band_gap_eV": 5.71, "gap_type": "direct", "valence_top_at": "Γ", "conduction_bottom_at": "Γ", "least_direct_gap_eV": 5.71, "band_gap_with_spin_orbit_eV": 5.71}, "structure": {"cell": {"a": 5.264, "c": 26.595}, "sites": [["Ba", "3a", 0, 0, 0], ["Sc", "6c", 0, 0, 0.4289], ["B", "6c", 0, 0, 0.27], ["O", "3b", 0, 0, 0.5], ["O", "18f", 0.0475, 0.441, 0.9379]], "relaxed_in": "r²SCAN", "starting_structure": "a calculated one from the Open Quantum Materials Database"}, "ground_state": {"method": "r²SCAN", "program": "dft", "energy_above_hull_meV_per_atom": 137, "band_gap_eV": 4.64, "magnetic_order": "none"}, "notes_on_the_results": {"notes": ["Spin–orbit coupling doesn't change the gap in r²SCAN on this structure, and so is taken not to change HSE06's."]}, "run_times": {"this_property": ["HSE06 single point with band energies (12 atoms, 36 k-points, bands at 2 k-points): 17 s on 16 vCPUs (AMD EPYC).", "r²SCAN+SOC single point with band energies (12 atoms, 49 k-points, with a search for the band edges over many further k-points): 21 s on 16 vCPUs (AMD EPYC).", "Together these used 10 vCPU-minutes.", "Of these, the runs added for a study of the band edges with spin–orbit coupling (methods run: r²SCAN+SOC) used 5.6 vCPU-minutes.", "A calculation may also rest on runs that weren't added for it."]}}